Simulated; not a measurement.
{"material": "ZrO2 with Gd on 6.25% of the cation sites and compensating vacancies on 1.56% of the O sites, as a (001) film at -2% biaxial strain", "wanted": "its permittivity, stiffness and piezoelectric constants", "series": ["Fluorite oxides with 2 Gd on cation sites and 1 anion vacancy, in a cell of 32 formula units, as a (001) film at -2% strain: the host changes", "ZrO2 with 2 X on cation sites and 1 anion vacancy, in a cell of 32 formula units, as a (001) film at -2% strain: the element X changes", "ZrO2 with 2 Gd on cation sites and 1 anion vacancy, in a cell of 32 formula units, as a (001) film: the strain changes", "ZrO2 with 2n Gd on cation sites and n anion vacancies, in a cell of 32 formula units, as a (001) film at -2% strain: the number n changes"], "method": "Plane-wave PAW DFT in our DFT code, at 0 K, in a neutral periodic cell of 32 formula units, Zr30Gd2O63, with a smooth cutoff centred at 570 eV (510 in HSE06). Structures were searched with the learned potential PET-MAD, and relaxed on the forces of r²SCAN+rVV10. The cations are in one fixed quasi-random arrangement. Vacancies and guest anions are on the lowest sites that a search of each stress-free phase found. The search for the tetragonal phase leans against forms in which Hf and Zr lose their eighth bond, so such a form can lie lower. The film is a bulk cell with no surfaces, whose plane is held at this strain from the same composition's stress-free polar phase (positive is tensile). It can stretch and shear out of that plane. The other phases are clamped to that plane, each in the lowest of the orientations that fit it best. One that wasn't found may last in an orientation that fits less well. The 4f shell of Gd is held in the core. Values in r²SCAN, PBEsol and LDA are each relaxed again in that functional, on its own lattice. Gaps are between the last filled and the first empty level on four k-points that include Γ, after a search for lower electronic states, and HSE06's are on the r²SCAN+rVV10 structures. Optical permittivities and Born charges are by perturbation theory, on k-points that our DFT code refines. The ions' harmonic response, the stiffness and the Berry phases are by finite differences on the k-point (¼, ¼, ¼).", "definitions": "Permittivities are relative and at fixed strain, stiffnesses are at fixed field, and piezoelectric constants are the proper ones. All are those of one domain, with no part from moving walls, hopping defects or a change of phase. Axes 1, 2 and 3 are x, y and z, which lie along or near each cell's a, b and c. In the polar phase a is the long axis, and c points along the polarisation as counted from the fluorite structure. The tetragonal phase has a cell like the fluorite's, and its fourfold axis is that of its largest shift, which is usually a. d33f is along the normal of the film, with the plane across it clamped. A mean is a third of the trace. Stiffnesses are the slopes of the stress in the strained state, and C13 is that of σ3. The effective polar frequency is that at which one vibration with all the Born charges' strength would give the ions' part of the permittivity. The shifts are means along axis 3, for a field or a strain along it, and linearity is tested only there. Coordinations are Hoppe's effective ones.", "known_errors": ["Mean errors of r²SCAN+rVV10 against measurements at room temperature, with marks that were set beforehand: monoclinic and polar fluorites' static permittivity, 17% on 4 values (mark 25%); bulk yttria-stabilised zirconia's static permittivity, 21% on 4 values (mark 20%) and 44% on 1 change with doping, which misses; doped tetragonal and cubic films' static permittivity, 41% on 6 values (mark 25%), which misses; yttria-stabilised zirconia's optical permittivity, 9% on 1 value (mark 10%).", "For HfO2 and its alloys alone, the sizes were off by these amounts: static permittivity −31 to +145% (8 values).", "For ZrO2 and its alloys alone, the sizes were off by these amounts: static permittivity −11 to +27% (6 values); optical permittivity +9% (1 value).", "Laboratories differ by up to about half on these permittivities. Stiffnesses, piezoelectric constants, strained films and uncompensated vacancies weren't checked against measurements.", "Against denser k-meshes, in one or two doped cells, the semilocal permittivities, stiffnesses and e33 moved by 0.2% at most, and the shears' e by under 2%, but the one k-point splits tetragonal HfO2's two equal principal values by up to 6%.", "In 16 polar cells VASP, along our DFT code's patterns of shifts, differed on average by 2.9% in the ions' part of ε33, 3.7% in e33 and 0.6% in C33.", "In 3 doped hafnias, the standard deviation between two or three quasi-random arrangements was 0 to 2% in the monoclinic phase's mean static permittivity, 1 to 5% in the polar one's, 18 to 39% in the tetragonal one's and 7 to 43% in e33.", "In 5 doped zirconias, the standard deviation between two or three quasi-random arrangements was 0 to 1% in the monoclinic phase's mean static permittivity, 1 to 10% in the polar one's, 2 to 7% in the tetragonal one's and 3 to 32% in e33."], "doubts": ["Some of these results are doubtful; see the notes after them."], "phases": {"polar orthorhombic (Pca2₁)": {"mean_static_permittivity": {"r²SCAN+rVV10": 29.5, "r²SCAN": 27.7, "PBEsol": 31.8, "LDA": 42.1}, "static_permittivity_normal_to_the_film": {"r²SCAN+rVV10": 41.4, "r²SCAN": 36.1, "PBEsol": 44.7, "LDA": 75.4}, "static_permittivity_11_22_33": {"r²SCAN+rVV10": [20.3, 26.8, 41.4], "r²SCAN": [20.6, 26.3, 36.1], "PBEsol": [21.5, 29.2, 44.7], "LDA": [22.0, 28.9, 75.4]}, "mean_optical_permittivity": {"r²SCAN+rVV10": 4.99, "r²SCAN": 4.97, "PBEsol": 5.44, "LDA": 5.43}, "e33_C_per_m2": {"r²SCAN+rVV10": -0.09, "r²SCAN": -0.03, "PBEsol": 0.12, "LDA": 2.37}, "e31_C_per_m2": {"r²SCAN+rVV10": 1.96, "r²SCAN": 0.82, "PBEsol": 2.51, "LDA": 7.65}, "e32_C_per_m2": {"r²SCAN+rVV10": -2.14, "r²SCAN": -1.82, "PBEsol": -1.94, "LDA": -2.26}, "e15_C_per_m2": {"r²SCAN+rVV10": 0.23, "r²SCAN": 0.16, "PBEsol": 0.25, "LDA": 0.43}, "e24_C_per_m2": {"r²SCAN+rVV10": 1.29, "r²SCAN": 1.14, "PBEsol": 1.39, "LDA": 1.39}, "d33f_pm_per_V": {"r²SCAN+rVV10": -0.45, "r²SCAN": -0.22, "PBEsol": 0.06, "LDA": 5.17}, "C11_C22_C33_GPa": {"r²SCAN+rVV10": [367, 392, 419], "r²SCAN": [379, 392, 416], "PBEsol": [343, 381, 405], "LDA": [278, 448, 433]}, "C23_C13_C12_GPa": {"r²SCAN+rVV10": [156, 130, 201], "r²SCAN": [153, 126, 189], "PBEsol": [153, 125, 195], "LDA": [174, 94, 214]}, "C44_C55_C66_GPa": {"r²SCAN+rVV10": [70, 82, 123], "r²SCAN": [72, 80, 122], "PBEsol": [64, 77, 117], "LDA": [60, 71, 104]}, "gap_eV": {"r²SCAN+rVV10": 4.04, "r²SCAN": 4.06, "PBEsol": 3.57, "LDA": 3.74, "HSE06": 5.14}, "lattice_constants_A": {"r²SCAN+rVV10": [5.171, 4.986, 5.196], "r²SCAN": [5.186, 4.997, 5.207], "PBEsol": [5.157, 4.975, 5.184], "LDA": [5.111, 4.942, 5.14]}, "what_explains_them_in_r²SCAN+rVV10": {"angles_deg": [89.5, 89.6, 90.0], "volume_per_cation_site_A3": 33.49, "density_g_per_cm3": 6.289, "by_element": {"Gd": {"coordination": 7.0, "bond_A": 2.313, "bader_charge_e": 2.21, "mean_born_charge_e": 4.08, "shift_against_O_pm_per_MV_per_cm": 1.64, "shift_against_O_pm_per_percent_of_strain": -0.93}, "Zr": {"coordination": 6.7, "bond_A": 2.128, "bader_charge_e": 2.68, "mean_born_charge_e": 5.36, "shift_against_O_pm_per_MV_per_cm": 1.55, "shift_against_O_pm_per_percent_of_strain": -0.35}, "O": {"coordination": 3.4, "bond_A": 2.133, "bader_charge_e": -1.35, "mean_born_charge_e": -2.68}}, "mean_stress_in_the_plane_GPa": -9.2, "anions'_mean_polar_shift_A": 0.264, "vacancies'_and_guest_anions'_sites": [{"what": "anion vacancy", "bonded_sites": ["Zr", "Zr", "Zr"], "nearest_dopant_A": 4.3}], "effective_polar_frequency_per_cm": 275, "ions'_part_of_the_permittivity_33": {"linear": 36.4, "between fields of ±1 MV/cm": 35.6}, "with_the_ions_clamped": {"e33_C_per_m2": 0.64, "C33_GPa": 447}, "ions'_part_of_e33_C_per_m2": {"linear": -0.73, "between strains of ±0.5%": -0.75}}}, "tetragonal (P4₂/nmc)": {"orientation": "It has its fourfold axis in the film's plane.", "mean_static_permittivity": {"r²SCAN+rVV10": 34.6, "r²SCAN": 37.6, "PBEsol": 37.1, "LDA": 32.5}, "static_permittivity_normal_to_the_film": {"r²SCAN+rVV10": 42.3, "r²SCAN": 47.7, "PBEsol": 44.5, "LDA": 36.4}, "static_permittivity's_principal_values": {"r²SCAN+rVV10": [21.5, 38.5, 43.8], "r²SCAN": [21.3, 42.2, 49.5], "PBEsol": [23.2, 41.3, 46.6], "LDA": [23.9, 35.1, 38.5]}, "mean_optical_permittivity": {"r²SCAN+rVV10": 5.06, "r²SCAN": 5.04, "PBEsol": 5.53, "LDA": 5.53}, "gap_eV": {"r²SCAN+rVV10": 4.47, "r²SCAN": 4.48, "PBEsol": 3.91, "LDA": 3.89, "HSE06": 5.6}, "lattice_constants_A": {"r²SCAN+rVV10": [5.171, 4.986, 5.147], "r²SCAN": [5.186, 4.997, 5.16], "PBEsol": [5.157, 4.975, 5.133], "LDA": [5.111, 4.942, 5.089]}, "share_of_Hf_and_Zr_with_eight_bonds_of_those_that_vacancies_allow": {"r²SCAN+rVV10": 0.99, "r²SCAN": 0.99, "PBEsol": 0.99, "LDA": 0.99}, "what_explains_them_in_r²SCAN+rVV10": {"angles_deg": [90.3, 90.0, 90.0], "volume_per_cation_site_A3": 33.18, "density_g_per_cm3": 6.349, "by_element": {"Gd": {"coordination": 7.8, "bond_A": 2.331, "bader_charge_e": 2.22, "mean_born_charge_e": 4.08, "shift_against_O_pm_per_MV_per_cm": 1.18}, "Zr": {"coordination": 6.9, "bond_A": 2.151, "bader_charge_e": 2.69, "mean_born_charge_e": 5.44, "shift_against_O_pm_per_MV_per_cm": 1.4}, "O": {"coordination": 3.5, "bond_A": 2.16, "bader_charge_e": -1.35, "mean_born_charge_e": -2.72}}, "mean_stress_in_the_plane_GPa": -6.3, "anions'_mean_tetragonal_shift_along_a_b_c_A": [0.2, 0.0, 0.07], "vacancies'_and_guest_anions'_sites": [{"what": "anion vacancy", "bonded_sites": ["Zr", "Zr", "Zr", "Zr"], "nearest_dopant_A": 4.0}], "effective_polar_frequency_per_cm": 252, "ions'_part_of_the_permittivity_33": {"linear": 37.1, "between fields of ±1 MV/cm": 37.2}}}, "monoclinic (P2₁/c)": {"orientation": "It has its long axis (when stress-free) along the film's normal and its twofold axis in the film's plane.", "mean_static_permittivity": {"r²SCAN+rVV10": 18.6, "r²SCAN": 18.9, "PBEsol": 19.3, "LDA": 18.3}, "static_permittivity_normal_to_the_film": {"r²SCAN+rVV10": 16.1, "r²SCAN": 16.4, "PBEsol": 16.7, "LDA": 15.8}, "static_permittivity's_principal_values": {"r²SCAN+rVV10": [15.9, 19.3, 20.4], "r²SCAN": [16.1, 19.8, 20.8], "PBEsol": [16.5, 20.1, 21.4], "LDA": [15.7, 19.0, 20.3]}, "mean_optical_permittivity": {"r²SCAN+rVV10": 4.83, "r²SCAN": 4.79, "PBEsol": 5.24, "LDA": 5.23}, "gap_eV": {"r²SCAN+rVV10": 4.13, "r²SCAN": 4.17, "PBEsol": 3.68, "LDA": 3.63, "HSE06": 5.25}, "lattice_constants_A": {"r²SCAN+rVV10": [5.171, 4.986, 5.413], "r²SCAN": [5.186, 4.997, 5.448], "PBEsol": [5.157, 4.975, 5.417], "LDA": [5.111, 4.942, 5.369]}, "what_explains_them_in_r²SCAN+rVV10": {"angles_deg": [97.8, 90.1, 90.0], "volume_per_cation_site_A3": 34.57, "density_g_per_cm3": 6.093, "by_element": {"Gd": {"coordination": 6.7, "bond_A": 2.275, "bader_charge_e": 2.19, "mean_born_charge_e": 3.98, "shift_against_O_pm_per_MV_per_cm": 0.44}, "Zr": {"coordination": 6.5, "bond_A": 2.119, "bader_charge_e": 2.67, "mean_born_charge_e": 5.28, "shift_against_O_pm_per_MV_per_cm": 0.46}, "O": {"coordination": 3.3, "bond_A": 2.125, "bader_charge_e": -1.34, "mean_born_charge_e": -2.64}}, "mean_stress_in_the_plane_GPa": -9.7, "vacancies'_and_guest_anions'_sites": [{"what": "anion vacancy", "bonded_sites": ["Zr", "Zr", "Zr"], "nearest_dopant_A": 3.5}], "effective_polar_frequency_per_cm": 362, "ions'_part_of_the_permittivity_33": {"linear": 11.4, "between fields of ±1 MV/cm": 11.4}}}}, "changes": {"from": "ZrO2 with Gd on 6.25% of the cation sites and compensating vacancies on 1.56% of the O sites, as a (001) film at 0% biaxial strain", "the polar phase's static permittivity normal to the film": {"r²SCAN+rVV10": 10.0, "r²SCAN": 4.5, "PBEsol": 13.2, "LDA": 41.3, "methods_agree_on_the_sign": "yes"}, "the polar phase's e33, in C/m²": {"r²SCAN+rVV10": 1.15, "r²SCAN": 1.0, "PBEsol": 1.28, "LDA": 3.69, "methods_agree_on_the_sign": "yes"}, "the polar phase's d33 with its plane clamped, in pm/V": {"r²SCAN+rVV10": 2.87, "r²SCAN": 2.54, "PBEsol": 3.26, "LDA": 8.68, "methods_agree_on_the_sign": "yes"}, "the tetragonal phase's static permittivity normal to the film, with its fourfold axis in the film's plane": {"r²SCAN+rVV10": -19.0, "r²SCAN": -26.4, "PBEsol": -21.6, "LDA": -14.2, "methods_agree_on_the_sign": "yes"}, "the monoclinic phase's static permittivity normal to the film, with its long axis (when stress-free) along the film's normal and its twofold axis in the film's plane": {"r²SCAN+rVV10": -0.4, "r²SCAN": -0.5, "PBEsol": -0.4, "LDA": -0.3, "methods_agree_on_the_sign": "yes"}}, "r²SCAN+rVV10_structure_of_the_polar_phase": {"cell_A": [[10.342, 0.0, 0.0], [0.0, 9.972, 0.0], [0.08, 0.09, 10.392]], "fractional_positions": {"Gd": "0.9941 0.9916 0.9873; 0.7630 0.4951 0.7499", "Zr": "0.9825 0.9936 0.4959; 0.9995 0.7623 0.7374; 0.0152 0.7596 0.2469; 0.9872 0.4913 0.0026; 0.9848 0.4880 0.4975; 0.0137 0.2582 0.7482; 0.0163 0.2610 0.2492; 0.7592 0.9925 0.7447; 0.7686 0.9918 0.2471; 0.7303 0.7621 0.0047; 0.7310 0.7603 0.4981; 0.7657 0.4924 0.2488; 0.7361 0.2608 0.0031; 0.7332 0.2576 0.4964; 0.4855 0.9965 0.0023; 0.4818 0.9893 0.5028; 0.5108 0.7612 0.7583; 0.5157 0.7599 0.2557; 0.4877 0.4958 0.0011; 0.4881 0.4899 0.5013; 0.5188 0.2545 0.7522; 0.5162 0.2589 0.2500; 0.2623 0.9867 0.7507; 0.2659 0.9919 0.2533; 0.2477 0.7592 0.0130; 0.2328 0.7571 0.5011; 0.2705 0.4742 0.7418; 0.2676 0.4911 0.2564; 0.2348 0.2620 0.0052; 0.2337 0.2534 0.4972", "O": "0.8547 0.8470 0.8634; 0.8756 0.8556 0.6162; 0.8678 0.8529 0.3718; 0.8797 0.8484 0.1252; 0.9544 0.5921 0.8252; 0.8286 0.5983 0.5608; 0.9363 0.5877 0.3145; 0.8183 0.5896 0.0660; 0.8784 0.3443 0.8793; 0.8850 0.3488 0.6179; 0.8665 0.3566 0.3735; 0.8821 0.3568 0.1272; 0.9342 0.0790 0.7889; 0.8090 0.0842 0.5580; 0.9348 0.0899 0.3176; 0.8140 0.0925 0.0714; 0.6141 0.8992 0.8755; 0.6252 0.8897 0.6273; 0.6166 0.8961 0.3768; 0.6309 0.8981 0.1266; 0.6481 0.6510 0.8498; 0.5736 0.6493 0.5898; 0.6820 0.6589 0.3268; 0.5677 0.6578 0.0867; 0.6100 0.3880 0.8793; 0.6281 0.3859 0.6186; 0.6173 0.3954 0.3718; 0.6331 0.3980 0.1247; 0.6859 0.1602 0.8220; 0.5656 0.1533 0.5732; 0.6833 0.1611 0.3164; 0.5650 0.1637 0.0710; 0.3676 0.8632 0.8818; 0.3765 0.8496 0.6279; 0.3662 0.8548 0.3776; 0.3871 0.8579 0.1289; 0.3803 0.6133 0.8399; 0.3219 0.5882 0.5753; 0.4326 0.5931 0.3314; 0.3236 0.5935 0.0872; 0.3706 0.3535 0.8716; 0.3810 0.3503 0.6262; 0.3695 0.3537 0.3764; 0.3848 0.3578 0.1241; 0.4290 0.0897 0.8188; 0.3138 0.0866 0.5746; 0.4329 0.0906 0.3251; 0.3179 0.0924 0.0750; 0.1294 0.8459 0.8615; 0.1269 0.8954 0.6201; 0.1166 0.8932 0.3737; 0.1426 0.8902 0.1273; 0.0788 0.6478 0.5880; 0.1811 0.6569 0.3288; 0.0754 0.6591 0.0672; 0.1268 0.4002 0.8729; 0.1327 0.3879 0.6228; 0.1188 0.3932 0.3752; 0.1358 0.4021 0.1270; 0.1716 0.1445 0.8363; 0.0657 0.1592 0.5664; 0.1840 0.1593 0.3230; 0.0715 0.1713 0.0791"}}, "notes_on_the_results": {"doubts": ["In LDA the polar cell lies 35% of the way from the pure phase to the tetragonal phase, so its piezoelectric constants can be far from an undistorted one's.", "The methods disagree widely on the polar phase's e33, in C/m²: from -0.09 to 2.37."]}, "run_times": ["one phase's search with PET-MAD, and its r²SCAN+rVV10 relaxations in our DFT code, 3 runs (95 atoms): 786 to 901 s each on 4 vCPUs (AMD EPYC).", "one phase's search with PET-MAD, and its r²SCAN+rVV10 relaxations in our DFT code, 3 runs (95 atoms): 979 to 1,128 s each on 8 vCPUs (AMD EPYC).", "one phase's r²SCAN+rVV10 relaxations in our DFT code as a clamped film, with starts and steps from PET-MAD, 3 runs (95 atoms): 151 to 529 s each on 8 vCPUs (AMD EPYC, Intel Xeon).", "r²SCAN+rVV10 relaxations and responses to fields and strains, for 3 phases, in our DFT code (95 atoms): 2,807 s on 16 vCPUs (AMD EPYC).", "the phases relaxed again in r²SCAN, in our DFT code, with steps from PET-MAD (95 atoms): 176 s on 8 vCPUs (AMD EPYC).", "r²SCAN relaxations and responses to fields and strains, for 3 phases, in our DFT code (95 atoms): 1,833 s on 16 vCPUs (AMD EPYC).", "the phases relaxed again in PBEsol, in our DFT code, with steps from PET-MAD (95 atoms): 194 s on 8 vCPUs (Intel Xeon).", "PBEsol relaxations and responses to fields and strains, for 3 phases, in our DFT code (95 atoms): 1,835 s on 16 vCPUs (Intel Xeon).", "the phases relaxed again in LDA, in our DFT code, with steps from PET-MAD (95 atoms): 271 s on 8 vCPUs (AMD EPYC).", "LDA relaxations and responses to fields and strains, for 3 phases, in our DFT code (95 atoms): 854 s on 16 vCPUs (AMD EPYC).", "HSE06 single points in our DFT code, with a search for lower electronic states (95 atoms): 25 s on one H100."]}